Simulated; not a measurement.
{"formula": "Hf7ZrO16", "space_group": "P-1", "property": "point defect", "of": {"defect": "Nb on Hf's site", "site": ["Hf", "2i", 0.3331, 0.091, 0.9659]}, "method": {"name": "r²SCAN supercell at one k-point, searched from several starting structures in PBEsol, relaxed in VASP, given its energies by single points in our DFT code, corrected for its size, and set against HSE06's band edges", "program": "VASP 6.6.1 for the supercells' structures, with our DFT code for their energies, our DFT code for the band edges and the permittivity, and pydefect 0.10.1 for the correction", "known_error": "Twenty donors' levels were 0.15 eV from measured ones on average, but the seven deeper than 0.1 eV were 0.4 off and the worst 1.4; formation energies were 0.5 eV off for Schottky and Frenkel pairs, nearly all in halides, and a like calculation of neutral oxygen vacancies was 0.8 eV off. All those tests but the oxygen vacancies' had VASP's energies for the supercells, and not our DFT code's. The cells weren't relaxed again in our DFT code, which would usually change the energies only slightly. A capture's relaxation and emission peak are more sensitive to that."}, "notes": ["Where Nb has a partly filled d or f shell, its levels are less sure, since r²SCAN misplaces such a shell.", "Each charge's spin was chosen at a k-point that splits degenerate levels, and in PBEsol unless another came close there, so a higher one may be the true one. Only the nearest neighbours are listed, so longer bonds may be left out. HSE06 often makes so wide a gap too narrow, by a few tenths of an eV or, in the widest, by over 2 eV, so levels may lie further from one edge or both than is given, and one just inside the true gap may be missed. The edges' error also passes into the formation energies of charged states, and of those with a shallow or localised carrier.", "The remaining notes are on the crystal's structure and ground state.", "The gap in r²SCAN is typically 20 to 30% too narrow, by our tests."], "caution": "Some of these results are doubtful; see the notes after them.", "values": {"host_band_gap_eV": 5.58, "stable_charges": [1, 0, -1], "transition_levels": [{"charges": "+1/0", "above_valence_band_eV": 3.88, "below_conduction_band_eV": 1.71}, {"charges": "0/-1", "above_valence_band_eV": 4.41, "below_conduction_band_eV": 1.18}], "formation_energy_with_fermi_level_at_valence_band_top_eV": {"+1": -3.4, "0": 0.47, "-1": 4.88}, "formation_energy_with_fermi_level_in_mid_gap_eV": -0.61, "growth_for_these_energies": {"favours_the_defect": "most", "chemical_potentials_from_elements_at_0_K_eV": {"Nb": -1.34, "Hf": -4.36}, "in_equilibrium_with": ["solid HfO₂ from the Materials Project", "solid NbO₂ from the Materials Project"]}, "unpaired_electrons": {"+1": 0, "0": 1, "-1": 2}, "capture_of_a_carrier": {"charge_before": 0, "captures": "hole", "zero_phonon_line_eV": 3.87, "relaxation_energy_eV": 0.83, "mean_phonon_energy_meV": 79, "huang_rhys_factor": 10.4, "classical_barrier_to_nonradiative_capture_eV": 2.81, "emission_peak_if_radiative_eV": 3.05, "emission_width_at_300_K_eV": 0.63}}, "structure": {"cell": {"a": 8.501, "b": 8.502, "c": 9.49, "alpha": 110.88, "beta": 108.04, "gamma": 104.81}, "sites": [["Hf", "2i", 0.1248, 0.1172, 0.284], ["Hf", "2i", 0.1249, 0.6171, 0.784], ["Hf", "2i", 0.1667, 0.4087, 0.0337], ["Hf", "2i", 0.166, 0.9085, 0.5341], ["Hf", "2i", 0.3331, 0.091, 0.9659], ["Hf", "2i", 0.3327, 0.59, 0.4655], ["Hf", "2i", 0.375, 0.3833, 0.7161], ["Zr", "2i", 0.3758, 0.8832, 0.2169], ["O", "2i", 0.0886, 0.1317, 0.887], ["O", "2i", 0.0887, 0.6315, 0.387], ["O", "2i", 0.1094, 0.6458, 0.0139], ["O", "2i", 0.1103, 0.1475, 0.5154], ["O", "2i", 0.1317, 0.345, 0.2349], ["O", "2i", 0.1318, 0.8452, 0.7348], ["O", "2i", 0.2442, 0.9525, 0.3635], ["O", "2i", 0.2447, 0.4518, 0.8629], ["O", "2i", 0.2551, 0.0494, 0.1371], ["O", "2i", 0.2552, 0.5479, 0.637], ["O", "2i", 0.3667, 0.1546, 0.7648], ["O", "2i", 0.3678, 0.6529, 0.2649], ["O", "2i", 0.3896, 0.3528, 0.4847], ["O", "2i", 0.3895, 0.8528, 0.9837], ["O", "2i", 0.4098, 0.8668, 0.612], ["O", "2i", 0.4113, 0.368, 0.1122]], "relaxed_in": "r²SCAN", "starting_structure": "an ordered model of a disordered alloy, made by putting other elements into a structure from the Materials Project or the Crystallography Open Database and relaxing it with the learned potential PET-OMat"}, "ground_state": {"method": "r²SCAN", "program": "our DFT code", "energy_above_hull_meV_per_atom": 0, "magnetic_order": "none"}, "notes_on_the_results": {"notes": ["Charges from +1 to −1 were calculated, in a supercell of 96 atoms whose images lie 10.2 Å apart. There, at one mean-value k-point, away from Γ, VASP relaxed 13 defect structures with PBEsol, and then, with r²SCAN, the best at each charge that the defect held. A relaxation stops, often at its first step in the second functional, once it is predicted to gain under 4 meV more in the first or 8 meV in the second, and that gain is counted. One that runs out of steps may have up to 50 meV left. The size correction (after Kumagai and Oba) uses a static permittivity of 15 to 20 by axis. Of three sites it is on the one that is lowest at a charge of +1, by 0.01 and 0.01 eV in PBEsol. Its other charges were started only there, and on another site its levels may differ. Of the seven sites that Hf has, only three were calculated.", "Aligned by the mean electrostatic potential, HSE06's valence-band top lies 0.69 eV below r²SCAN's, and its conduction-band bottom 0.43 eV above r²SCAN's, whose gap is 4.46 eV with the supercell's settings. These values leave out spin–orbit coupling, which hardly changes the ground state's gap. Unless it is said below, a deep level stays put while those edges move, so its depth changes by that edge's shift.", "The formation energies and levels are from single points in our DFT code with r²SCAN, at the same k-point, on the structures that VASP relaxed: the perfect cell's and the defect's at charges of +1, 0 and −1. The elements' energies are our DFT code's too, as the chemical potentials are. The structures, the spins, the orbitals that decide which states count and the relaxation that follows a capture are VASP's. So are r²SCAN's own gap and band edges above, and the energy by which the perfect crystal traps a carrier, which therefore compares only roughly with the energies here.", "At a charge of +1, it has 7 O at 1.95 to 2.25 Å, where Hf had 7 O at 2.04 to 2.25 Å. At a charge of 0, with one unpaired electron and 90% of the atoms' spin on one Nb, it has 7 O at 2.02 to 2.27 Å, where Hf had 7 O at 2.04 to 2.25 Å. At a charge of −1, with two unpaired electrons and 86% of the atoms' spin on one Nb, it has 7 O at 2.12 to 2.29 Å, where Hf had 7 O at 2.04 to 2.25 Å.", "At a charge of 0 the defect can capture a hole from the valence-band top, which frees 3.87 eV. The atoms then move, by 1.2 amu^½ Å in mass-weighted distance, and give 0.83 eV to phonons, so the emission peaks at 3.05 eV. Of that relaxation, 0.31 eV is the correction for the cell's size, mostly for the ions' polarisation beyond it. The motion and its forces are only those within the cell. By the forces that set off that motion, the phonons' mean energy is 79 meV, and so the Huang–Rhys factor is 10. That makes the band 0.60 eV wide at half its height in the cold, and 0.63 eV at 300 K. The two states' parabolas cross 2.8 eV up, which is the classical barrier to capture without light. Any error in HSE06's gap passes into these energies. Stiff modes rule the phonons' mean energy, so the Huang–Rhys factor is a lower bound. This isn't the light of a transition within Nb's own d or f shells, which wasn't calculated. The hole is taken from its band's edge, though by this method it first traps itself in this crystal, by 0.40 eV, which would lower the zero-phonon line by as much. In our tests in GaN, this method's emission peaks were 0.15 to 0.9 eV too low.", "O₂ is taken as no richer than at 1000 K and 1 bar, and all else is at 0 K. With the Fermi level less than 3.40 eV above the valence-band top, or less than 0.71 eV below the conduction-band bottom, its energy is below zero, so it would form until it had pushed the Fermi level back."]}, "run_times": {"this_property": ["Our DFT code, r²SCAN single point, 5 runs: from 41 s (96 atoms, 1 k-point) to 5.7 min (96 atoms, 1 k-point, spin-polarised) on 4 vCPUs (Intel Xeon), summing to 11 min.", "Our DFT code, HSE06 single point with band energies (48 atoms, 12 k-points, bands at 3 k-points): 4.9 min on 32 vCPUs (AMD EPYC).", "Our DFT code, r²SCAN single point with band energies (48 atoms, 36 k-points, bands at 4 k-points): 65 s on 4 vCPUs (Intel Xeon 6975P-C).", "Our DFT code, r²SCAN DFPT Γ-point phonons, permittivity and Born charges with their ground state (48 atoms, 3×3×3 k-mesh, further k-points of its own for the field's response): 13 s on one H100 GPU.", "pydefect, finite-size charge corrections, 15 runs: 2 to 3 s each on 4 vCPUs, summing to 43 s.", "Its runs, timed or not, include those on the perfect crystal, and any on an element, but not those behind its hull of competing phases."]}}